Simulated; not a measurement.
{"formula": "Rb4Zr3Te16", "space_group": "C2/c", "property": "Bader charges", "method": {"name": "r²SCAN+rVV10, with Bader's analysis of the density", "program": "our DFT code", "known_error": "In our tests on over 100 crystals, our DFT code's and VASP's mean charges of an element differed by 0.01 e in the median, and by about 0.3 e at most, in perchlorates, where our DFT code's match a calculation with all the electrons."}, "notes": ["Sites are numbered by element in the order of the structure's list, and are given only where an element's atoms differ by 0.05 e or more.", "A Bader charge is not an oxidation state: in a salt it's usually smaller, and in an alloy it also counts how the atoms share the space.", "Our own script averages the atoms' charges, and gives any maximum of the density on a bond between two like atoms of a non-metal or metalloid to those atoms.", "The values leave out spin–orbit coupling.", "The remaining notes are on the crystal's structure and ground state.", "Without spin–orbit coupling, a narrow gap in r²SCAN+rVV10 of a compound of Sb, Te, Hg or Tl can be too wide as well as too narrow."], "values": {"mean_charges_e": {"Rb": 0.81, "Zr": 1.71, "Te": -0.52}, "charges_of_unlike_sites_e": {"Te1": -0.48, "Te2": -0.49, "Te3": -0.43, "Te4": -0.61, "Te5": -0.53, "Te6": -0.6, "Te7": -0.59, "Te8": -0.45}, "mean_basin_volumes_Å3": {"Rb": 30.0, "Zr": 14.9, "Te": 41.3}}, "structure": {"cell": {"a": 12.037, "b": 18.659, "c": 15.084, "beta": 102.82}, "sites": [["Rb", "8f", 0.0985, 0.1494, 0.4291], ["Rb", "8f", 0.1067, 0.3619, 0.8689], ["Zr", "4e", 0, 0.393, 0.25], ["Zr", "8f", 0.1793, 0.1114, 0.7717], ["Te", "8f", 0.0155, 0.061, 0.8782], ["Te", "8f", 0.0518, 0.3541, 0.4452], ["Te", "8f", 0.1195, 0.4673, 0.124], ["Te", "8f", 0.1454, 0.2404, 0.6607], ["Te", "8f", 0.1478, 0.2711, 0.2141], ["Te", "8f", 0.1513, 0.1785, 0.9442], ["Te", "8f", 0.1886, 0.0472, 0.2422], ["Te", "8f", 0.2022, 0.4538, 0.3741]], "relaxed_in": "r²SCAN+rVV10", "starting_structure": "a measured one from the Crystallography Open Database"}, "ground_state": {"method": "r²SCAN+rVV10", "program": "our DFT code", "energy_above_hull_meV_per_atom": 0, "magnetic_order": "none"}, "run_times": {"this_property": ["Our DFT code, r²SCAN+rVV10 single point with Bader charges (46 atoms, 24 k-points): 2.2 min on 16 vCPUs (Intel Xeon)."]}}